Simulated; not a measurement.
{"formula": "Mg2Ga5Al", "space_group": "Pbam", "property": "electric field gradients and quadrupole couplings", "method": {"name": "r²SCAN", "program": "dft", "known_error": "In our tests on 74 crystals, 83 quadrupole couplings of various elements lay typically 10% from the measured ones, and within 25% four times in five, though small ones can be far off."}, "notes": ["The gradients are for atoms at rest. Vzz is the tensor's principal value of largest size. A coupling is the size of eQVzz/h, for the isotope's tabulated quadrupole moment Q (Stone, IAEA, INDC(NDS)-0833, 2021). A site's number counts its element's sites in the structure's order."], "caution": "Some of these results are doubtful; see the notes after them.", "values": {"sites": {"Mg": {"Vzz_1e21_V_per_m2": 0.11, "asymmetry": 0.9, "isotope": "25Mg", "quadrupole_coupling_size_MHz": 0.523, "highest_NQR_line_MHz": 0.141}, "Ga1": {"Vzz_1e21_V_per_m2": 3.26, "asymmetry": 0.71, "isotope": "69Ga", "quadrupole_coupling_size_MHz": 13.5, "highest_NQR_line_MHz": 7.27}, "Ga2": {"Vzz_1e21_V_per_m2": 2.0, "asymmetry": 0.42, "isotope": "69Ga", "quadrupole_coupling_size_MHz": 8.28, "highest_NQR_line_MHz": 4.26}, "Ga3": {"Vzz_1e21_V_per_m2": 2.58, "asymmetry": 0.62, "isotope": "69Ga", "quadrupole_coupling_size_MHz": 10.7, "highest_NQR_line_MHz": 5.66}, "Al": {"Vzz_1e21_V_per_m2": 0.43, "asymmetry": 0.47, "Vzz_axis": "at 55° to its shortest bond (to Ga)", "isotope": "27Al", "quadrupole_coupling_size_MHz": 1.52, "highest_NQR_line_MHz": 0.439}}}, "structure": {"cell": {"a": 5.783, "b": 11.65, "c": 4.19}, "sites": [["Mg", "4g", 0.2311, 0.1314, 0], ["Ga", "2b", 0, 0, 0.5], ["Ga", "4g", 0.232, 0.3826, 0], ["Ga", "4h", -0.0062, 0.2559, 0.5], ["Al", "2d", 0, 0.5, 0.5]], "relaxed_in": "r²SCAN", "starting_structure": "a calculated one from the Alexandria database"}, "ground_state": {"method": "r²SCAN", "program": "dft", "energy_above_hull_meV_per_atom": 84, "magnetic_order": "none"}, "notes_on_the_results": {"notes": ["At Al, a coarser mesh of k-points changes the gradient by 9%.", "By Löwdin's projections, Al's p orbital along the axis of Vzz holds 0.66 electrons, and the two across it 0.74 each on average. These counts move charge from anions to cations, so they compare only between sites with like neighbours, and to about 0.03 electron. In our tests an imbalance of under 0.2 electron followed the gradient poorly.", "At Mg, Ga1, Ga2 and Ga3, a coarser mesh of k-points may change the gradient by up to a quarter, or by 0.04 × 10²¹ V/m² where it is small.", "Where the asymmetry is near 1, Vzz's sign and axis say little."]}, "run_times": {"this_property": ["r²SCAN single point with electric field gradients, 2 runs (16 atoms): 10 s (288 k-points) and 15 s (640 k-points) on 16 vCPUs (AMD EPYC).", "r²SCAN single point (16 atoms, 288 k-points): 13 s on 16 vCPUs (AMD EPYC).", "Together these used 10 vCPU-minutes."]}}